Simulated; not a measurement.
{"formula": "Y4SnAsTe2", "space_group": "P2/m", "property": "Bader charges", "method": {"name": "r²SCAN+rVV10, with Bader's analysis of the density", "program": "our DFT code", "known_error": "In our tests on over 100 crystals, our DFT code's and VASP's mean charges of an element differed by 0.01 e in the median, and by about 0.3 e at most, in perchlorates, where our DFT code's match a calculation with all the electrons."}, "notes": ["A Bader charge is not an oxidation state: in a salt it's usually smaller, and in an alloy it also counts how the atoms share the space.", "Our own script averages the atoms' charges, and gives any maximum of the density on a bond between two like atoms of a non-metal or metalloid to those atoms.", "Electrons between the atoms, as in an electride, count as an atom's unless the density has a maximum there.", "The values leave out spin–orbit coupling."], "values": {"mean_charges_e": {"Y": 1.72, "Sn": -2.0, "As": -1.96, "Te": -1.45}, "mean_basin_volumes_Å3": {"Y": 16.8, "Sn": 40.7, "As": 35.6, "Te": 41.2}}, "structure": {"cell": {"a": 7.441, "b": 4.287, "c": 7.505, "beta": 109.34}, "sites": [["Y", "2m", 0.2643, 0, 0.7756], ["Y", "2n", 0.2506, 0.5, 0.2307], ["Sn", "1a", 0, 0, 0], ["As", "1e", 0.5, 0.5, 0], ["Te", "1f", 0, 0.5, 0.5], ["Te", "1g", 0.5, 0, 0.5]], "relaxed_in": "r²SCAN+rVV10", "starting_structure": "a calculated one from the Alexandria database"}, "ground_state": {"method": "r²SCAN+rVV10", "program": "our DFT code", "energy_above_hull_meV_per_atom": 16, "magnetic_order": "none"}, "run_times": {"this_property": ["Our DFT code, r²SCAN+rVV10 single point with Bader charges (8 atoms, 384 k-points): 16 s on 16 vCPUs (AMD EPYC)."]}}